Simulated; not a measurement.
{"formula": "Ca2RhRuO6", "space_group": "P2_1/c", "property": "magnetocrystalline anisotropy and orbital moments", "method": {"name": "r²SCAN with spin–orbit coupling, by second variation with a local stand-in for r²SCAN's exchange–correlation kernel in the spins' response", "program": "dft", "known_error": "Our tests hardly cover such a crystal, and so don't give its error."}, "notes": ["Orbital moments are means over a site's atoms, within atomic spheres, in second variation, and positive where parallel to the atom's spin.", "The anisotropy field is 2K/M, the magnetic hardness is √(K/μ₀M²), and the bound on the energy product is for a coercivity as large as that field.", "With 4d and 5d ions we have set three insulators against measurements, whose sizes are uncertain by a factor of two or three. For SrRu₂O₆ and NaOsO₃ r²SCAN gave the measured easy axis, but a smaller size, by up to about five times, or fifteen with canting left out. For (NH₄)₂ReF₆, with rubidium standing in for its ammonium, it gave about twice the size that a powder's susceptibility suggests, and the other sign.", "The finest k-mesh has 512 points, with 129 empty bands and a smearing of 0.05 eV.", "The anisotropy is for 0 K, and includes the dipolar energy. We haven't tested the orbital moments against measurements.", "An element's sites are numbered as they come in the structure.", "The remaining notes are on the crystal's structure and ground state.", "r²SCAN can choose the wrong magnetic order, or give one to a crystal that really has none."], "caution": "Some of these results are doubtful; see the notes after them.", "values": {"anisotropy_constant_MJ_per_m3": 0.16, "anisotropy_energy_meV_per_magnetic_atom": 0.11, "easy_axis": "[1 0 0.61]", "hard_axis": "b", "direction_is_clear_of_the_known_error": null, "anisotropy_field_T": 1.3, "magnetic_hardness_parameter": 1.43, "bound_on_the_energy_product_kJ_per_m3": 19, "spin_magnetisation_T": 0.31, "orbital_moments_μB": {"spins along [1 0 0.61]": {"Rh": 0.027, "Ru": -0.002, "O1": 0.004, "O2": 0.003, "O3": 0.003}, "spins along [1 0 −0.46]": {"Rh": 0.025, "Ru": -0.002, "O1": 0.002, "O2": 0.005, "O3": 0.003}}}, "structure": {"cell": {"a": 5.335, "b": 5.548, "c": 9.29, "beta": 124.59}, "sites": [["Ca", "4e", 0.2317, 0.0624, 0.7487], ["Rh", "2a", 0, 0, 0], ["Ru", "2d", 0.5, 0, 0.5], ["O", "4e", 0.151, 0.1944, 0.4515], ["O", "4e", 0.2571, 0.706, 0.448], ["O", "4e", 0.354, 0.0282, 0.2541]], "relaxed_in": "r²SCAN", "starting_structure": "a guess, made by putting other elements into another crystal's structure, and relaxing or resizing it with learned potentials"}, "ground_state": {"method": "r²SCAN", "program": "dft", "energy_above_hull_meV_per_atom": 0, "magnetic_order": "ferromagnetic"}, "notes_on_the_results": {"notes": ["These values may be far off, even in sign, since it is an insulator whose Rh has 3 of one spin's d orbitals, and 3 of the other's, over 80% full.", "Spin–orbit coupling is added to the collinear state by second variation. In r²SCAN the spin moments within atomic spheres are Rh 0.21, Ru 1.44, O1 0.13, O2 0.14, O3 0.13 μB. Without spin–orbit coupling, and on a rough k-mesh, the gap is about 0.2 eV.", "The easiest direction comes out as [1 0 0.61]. Spins along [1 0 −0.46] cost 0.110 meV per magnetic atom more, and along b, the hardest, 0.182. The barrier between the first two is K = 0.155 MJ/m³, to within about 0.006 from the k-points and their smearing. In our tests on insulators semilocal functionals have missed by as much as this K, so which direction is easiest is in some doubt.", "In meV per magnetic atom, the energy along [1 0 −0.46] less that along [1 0 0.61] is made of +0.110 from spin–orbit coupling in second variation and +0.000 from the dipolar fields of every atom's moment, an anion's too (without a sample's shape). Half the change in each element's spin–orbit energy is Ca −0.001, Rh +0.252, Ru −0.146, O −0.014. That splits what two elements cause together equally between them, and would add up to the first part if second order were exact.", "The remaining notes are on the crystal's structure and ground state.", "Without a U, the gap in r²SCAN of a compound with moments on an open d shell can be several times too narrow.", "The ground state leaves out spin–orbit coupling, which is strong on Ru, and can change or remove the moments, and with them the order and any gap."]}, "run_times": {"this_property": ["r²SCAN single point with force-theorem magnetic anisotropy, 2 runs (20 atoms, 64 k-points, spin-polarised): 35 s and 86 s (512-point k-mesh for the non-self-consistent bands) on 16 vCPUs (AMD EPYC).", "pymatgen, Ewald sums of magnetic dipoles: 1 s on 4 vCPUs (AMD EPYC).", "Together these used 32 vCPU-minutes."]}}